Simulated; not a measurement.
{"formula": "Li4Ho3SbSe8", "space_group": "R-3m", "property": "refractive index and optical absorption", "method": {"name": "r²SCAN by independent particles, moved to HSE06's gap, without excitons, local fields, phonons or spin–orbit coupling", "program": "our DFT code", "known_error": "We have no test with 4f electrons held in the core, and in our tests on 54 other crystals with direct gaps over 1.2 eV, it missed the refractive index measured below the gap by 3% on average."}, "notes": ["If p, d or f levels of Sb form a band edge, spin–orbit coupling mixes them, which can brighten a weak or forbidden transition, though not one that parity forbids, and can shrink the spread between polarisations. The 4f electrons of Ho are held in the core, so every transition from or to them is missing, and the real crystal can absorb light below these onsets.", "The onsets share the error of HSE06's gap. In our tests on six semiconductors with 4f electrons in the core, HSE06's gap was narrower than the measured one, mostly an edge of absorption, by 0.35 eV on average and by up to 0.6.", "Coordinates of k are in the reciprocal axes of the conventional cell.", "The remaining notes are on the crystal's structure and ground state.", "Ho is calculated as trivalent, with its 4f electrons held in the core, so their moment and levels are left out. Its PAW file is pslibrary's, regenerated with an added f projector that was set by agreement with VASP.", "The gap in r²SCAN is typically 20 to 30% too narrow, by our tests.", "The ground state's values with spin–orbit coupling are our DFT code's without it, plus the changes that VASP finds in r²SCAN, since our DFT code can't add it with our PAW files that hold 4f electrons in the core."], "structure": {"cell": {"a": 8.094, "c": 19.446}, "sites": [["Li", "3a", 0, 0, 0], ["Li", "9e", 0.5, 0, 0], ["Ho", "9d", 0.5, 0, 0.5], ["Sb", "3b", 0, 0, 0.5], ["Se", "6c", 0, 0, 0.2499], ["Se", "18h", 0.166, 0.834, 0.0828]], "relaxed_in": "r²SCAN", "starting_structure": "a calculated one from the Alexandria database"}, "values": {"refractive_index_at_long_wavelengths": 2.73, "electronic_permittivity": 7.43, "refractive_index_at_589_nm": 3.03, "refractive_index_at_589_nm_by_polarisation": {"across c": 3.12, "along c": 2.86}, "birefringence_at_long_wavelengths": 0.16, "birefringence_at_589_nm": 0.258, "abbe_number": null, "onset_of_direct_absorption_at_1_per_μm_eV": 2.81, "onset_above_band_gap_eV": 0.67, "onset_of_direct_absorption_at_10_per_μm_eV": 2.93, "direct_absorption_at_589_nm_per_μm": 0, "efficiency_of_an_ideal_solar_cell_0.5_μm_thick_by_direct_absorption_percent": 5.3}, "ground_state": {"method": "r²SCAN", "program": "our DFT code", "energy_above_hull_meV_per_atom": 7, "magnetic_order_without_4f_moments": "none"}, "notes_on_the_results": {"notes": ["Every transition is moved up by 0.36 eV, which makes the least direct gap 2.62 eV, as in HSE06. The band gap in HSE06 is 2.14 eV, and without phonons nothing is absorbed between the two. The calculated cell is nearly 4 copies of a smaller one, whose bands it folds together, so the least direct gap here may be an indirect gap of that smaller cell.", "The transition across r²SCAN's least direct gap, at the zone-boundary point k = (0, 0.5, 1) in this cell's folded zone, is weak: its Kane energy 2|p|²/m is 0.05 eV, as a mean over polarisations (0.08 across c and 0.01 along c). The first transition at that point whose mean Kane energy is 1 eV or more lies 0.33 eV higher.", "Some polarisation reaches 1 per μm at 2.80 eV, and at 2.92 eV all of them do, a spread of 0.11 eV. By axis, it is first reached at 2.80 eV across c and 2.92 eV along c.", "Up to 10 eV, the mean ε₂, smoothed by 0.1 eV, has peaks of 13 at 4.1 eV and 8.8 at 6.5 eV.", "The mean index rises by 0.3479 from 656 to 486 nm, for an Abbe number of 5.8, which doesn't count, since the crystal absorbs at or near those wavelengths.", "Sunlight (AM1.5G) offers 11.7 mA/cm² above the band gap of 2.14 eV, of which a film 500 nm thick on a mirror, with no reflection at its front, absorbs 3.2 by direct transitions. With only the radiative loss of a perfect absorber with that gap, a film's efficiency would be 5.3%."]}, "run_times": {"this_property": ["Our DFT code, HSE06 single point with band energies (16 atoms, 3×3×3 k-mesh, bands at 4 k-points): 2.0 min on 16 vCPUs (Intel Xeon).", "Our DFT code, r²SCAN single point with independent-particle optics (16 atoms, 4×4×4 k-mesh, 178 bands, k·p interpolation between the k-points): 1.9 min on 4 vCPUs (Intel Xeon).", "Our DFT code, r²SCAN single point with independent-particle optics (16 atoms, 4×4×4 k-mesh, 1 k-point for the optics, 43 empty bands): 42 s on 4 vCPUs (Intel Xeon).", "Together these used 42 vCPU-minutes."]}}